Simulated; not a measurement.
{"formula": "SrPtGa", "space_group": "P6_3/mmc", "property": "relaxed structure and formation energy", "method": {"name": "r²SCAN", "program": "our DFT code", "known_error": "On alloys and other crystals with few anions or none in our tests, it missed measured formation enthalpies by 0.05 eV per atom and volumes by 1.5% on average. Its competing phases and elements may have used any of our builds. Put on one zero, their energies agreed within 0.13 meV per atom in nine of ten, but about one magnetic run in fifty ended in another state."}, "notes": ["A learned potential took the relaxation's first steps, and DFT finished it. No distortion of lower symmetry was looked for, except any that an order of spins or orbitals brings, so the crystal may be unstable against one.", "The values with spin–orbit coupling rest on a further run, with no atom moved. All the others leave it out. In our tests on six compounds, our DFT code and VASP differed by 0.01 eV per atom on average in the coupling's effect on the formation energy.", "The hull is built from a list of measured and predicted phases of these elements, in the same method. Most of those were relaxed by a learned potential and then loosely by DFT, which in a few left the potential's cell as it was.", "In our tests the cohesive energies of 22 transition metals missed by 0.4 eV per atom on average, and a compound carries its elements' errors in proportion.", "The states at the Fermi level are averaged over about 0.1 eV.", "The formation energy is relative to fcc Sr (ferromagnetic in r²SCAN, unlike the real metal; the moments lower that metal by about 8 meV per Sr atom), fcc Pt and α-Ga."], "values": {"formation_energy_eV_per_atom": -0.898, "energy_above_hull_meV_per_atom": 22, "cohesive_energy_eV_per_atom": 4.34, "band_gap_eV": 0.0, "states_at_fermi_level_per_eV_per_atom": 0.57, "unenhanced_sommerfeld_coefficient_mJ_per_K2_per_mol_of_atoms": 1.33, "density_g_per_cm3": 8.09, "volume_Å3_per_atom": 24.12, "magnetic_order": "none", "formation_energy_with_spin_orbit_eV_per_atom": -0.873, "band_gap_with_spin_orbit_eV": 0.0, "states_at_fermi_level_with_spin_orbit_per_eV_per_atom": 0.59, "dimensions_of_bonding": 3, "is_polar": false, "nearest_neighbours_Å": {"Pt–Ga": 2.5, "Sr–Pt": 3.35}, "neighbours": {"Sr": "6 Pt at 3.35 Å and 6 Ga at 3.35 Å", "Pt": "3 Ga at 2.50 Å and 6 Sr at 3.35 Å", "Ga": "3 Pt at 2.50 Å and 6 Sr at 3.35 Å"}, "lowest_mixture_of_other_formulas": [{"formula": "Sr3Pt3Ga2", "space_group": "Pnma", "share_of_atoms": 0.667, "formation_energy_eV_per_atom": -0.936, "structure_is_from": "Alexandria"}, {"formula": "SrPtGa2", "space_group": "Cmcm", "share_of_atoms": 0.333, "formation_energy_eV_per_atom": -0.835, "structure_is_by_analogy": true}], "energy_above_that_mixture_meV_per_atom": 5}, "structure": {"cell": {"a": 4.323, "c": 8.943}, "sites": [["Sr", "2a", 0, 0, 0], ["Pt", "2c", "1/3", "2/3", 0.25], ["Ga", "2d", "1/3", "2/3", 0.75]], "relaxed_in": "r²SCAN", "before_relaxation": {"source": "a calculated one from the Alexandria database", "space_group": "P6_3/mmc", "cell": {"a": 4.376, "c": 8.919}, "sites": [["Sr", "2a", 0, 0, 0], ["Pt", "2c", "1/3", "2/3", 0.25], ["Ga", "2d", "1/3", "2/3", 0.75]]}}, "notes_on_the_results": {"notes": ["The crystal lies 22 meV per atom above another structure of this formula, one from Alexandria in space group P2_13. That structure has a formation energy of −0.920 eV per atom and 25.1 Å³ per atom, and is listed with 12 atoms in its primitive cell. On its own mesh of k-points, that structure's gap is zero in r²SCAN.", "No lower state came from starting with parallel spins."]}, "run_times": {"relaxation_and_ground_state": ["The learned potential PET-MAD, first guess at the structure, which DFT may not use (6 atoms): 20 s on 4 vCPUs (AMD EPYC).", "Our DFT code, r²SCAN single point, 5 runs (6 atoms): from 7 s (81 k-points, spin-polarised) to 11 s (864 k-points) on 4 vCPUs (AMD EPYC), summing to 41 s.", "Our DFT code, r²SCAN relaxation (6 atoms, 324 k-points, 5 steps): 13 s on 4 vCPUs (AMD EPYC).", "Our DFT code, r²SCAN relaxation (6 atoms, 864 k-points, 5 steps): 10 s on 16 vCPUs (AMD EPYC).", "Our DFT code, r²SCAN single point with band energies (6 atoms, 405 k-points, bands at 147 k-points): 13 s on 4 vCPUs (AMD EPYC).", "Our DFT code, r²SCAN single point with density of states (6 atoms, 196 k-points, 1,568-point k-mesh for the density of states): 15 s on 4 vCPUs (AMD EPYC).", "Our DFT code, r²SCAN+SOC single point with density of states (6 atoms, 196 k-points, 1,568-point k-mesh for the density of states): 15 s on 16 vCPUs (AMD EPYC).", "Together these used 13 vCPU-minutes."]}}